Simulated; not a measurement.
{"formula": "HfAs2", "space_group": "Pnma", "property": "Seebeck coefficient against doping and temperature", "of": {"carriers": "holes"}, "method": {"name": "Boltzmann equation at a constant relaxation time, on HSE06's bands with spin–orbit coupling, as our own script fitted them to its levels and r²SCAN's", "program": "The DFT code and BoltzTraP2 26.3.1", "known_error": "In our tests on five undoped semimetals at 300 K, it had the wrong sign in two, and missed the measured coefficients by 8 to 79 μV/K, while it gave another, Fe₂VAl, a false gap of about 1 eV. In later tests with the DFT code on ScAs and WSi₂, whose bands overlap by over 1 eV, it had the right signs, and missed their small coefficients by up to 7 μV/K. Our only test on a doped crystal whose bands overlap by over 0.1 eV in r²SCAN was Cu₃SbSe₄, which is really a semiconductor, and there it missed measured coefficients by up to 370 μV/K."}, "notes": ["BoltzTraP2 interpolated the bands from 676 k-points that symmetry leaves distinct, and misses further points near the edges by about 5 meV.", "Each mass is that of one parabolic band with as many holes and the same conductivity or Seebeck coefficient. Those are of the holes alone, and count the undoped crystal's own among them.", "The values without an axis are for grains of all orientations side by side.", "While one sign of carrier conducts, the coefficient depends on how the relaxation time changes with energy, and not on its length. The second set of values has scattering in proportion to the density of states, which in doped crystals missed measurements by more, nearly always falling short, and sometimes had the wrong sign. Among undoped semimetals it had the measured sign in CoSi, NbP, NbAs, TaAs and ScAs, but on r²SCAN's bands not in Fe₂VAl.", "Doping only moves the Fermi level in the static crystal's bands, which is crude at 10²¹ per cm³. Phonon drag and polarons are left out, and whether the crystal can be so doped or so heated isn't calculated."], "caution": "Some of these results are doubtful; see the notes after them.", "values": {"seebeck_coefficient_microvolt_per_K": null}, "structure": {"cell": {"a": 6.801, "b": 3.697, "c": 8.975}, "sites": [["Hf", "4c", 0.2262, 0.25, 0.1618], ["As", "4c", 0.0816, 0.25, 0.8522], ["As", "4c", 0.1183, 0.25, 0.4579]], "relaxed_in": "r²SCAN", "starting_structure": "a calculated one from the Materials Project"}, "ground_state": {"method": "r²SCAN", "program": "dft", "energy_above_hull_meV_per_atom": 0, "magnetic_order": "none"}, "notes_on_the_results": {"notes": ["The fit to HSE06's levels misses by more than our check allows. So the figures are only a guide, and aren't counted as this crystal's values.", "The bands are r²SCAN's, corrected by a fit to HSE06's own levels at 63 k-points. Near the edges the fit misses a point that is left out of it by about 61 meV, on average.", "The bands have an overlap of 0.58 eV, against an overlap of 0.56 eV in r²SCAN with spin–orbit coupling. A narrow gap or an overlap can change much with the method, and these results with it. HSE06 was made self-consistent on a thin k-mesh, which can widen a narrow gap by about 0.05 eV.", "Within 0.3 eV of their top, the valence bands have maxima at a point near k = (0.33, 0, 0) (2 valleys). Here k is in the reciprocal axes of the conventional cell. Valleys with a barrier of under 15 meV between them count as one.", "If the real crystal has a gap, even HSE06 may leave it too narrow or closed, since the structure was relaxed without one, which can move the bonds that set it.", "The undoped crystal's own electrons and holes change the coefficient by 10 μV/K or more up to 10²⁰ per cm³ at 300 K, up to 10²⁰ at 600 K and up to 10²¹ at 900 K, and the second set's often at heavier doping and lower temperature too. Those values, of which some even have their sign reversed, hang on the overlap, and on giving electrons and holes the same relaxation time.", "The undoped values hang on the overlap, and the coefficient above all on the assumption that electrons and holes have the same relaxation time. At 300 K the two sets disagree even in its sign, so the bands alone don't settle it.", "The highest power factor is sought among the dopings of 10¹⁷ to 10²¹ per cm³ that give the coefficient the carriers' own sign, and leave the Fermi level within 0.5 eV of the overlap. At 600 and 900 K it is still rising at one of those limits. At 300, 600 and 900 K its coefficient is under 100 μV/K in size, so the carriers' own conduction of heat would leave a poor thermoelectric.", "The remaining notes are on the crystal's structure and ground state.", "Learned potentials relaxed some other structures of this formula and put them higher, and DFT didn't calculate them, so one may still be lower."]}, "run_times": {"this_property": ["r²SCAN+SOC single point with band energies, 15 runs (12 atoms, 240 k-points): from 28 s (bands at 9 k-points) to 58 s (bands at 63 k-points) on 16 vCPUs (AMD EPYC), summing to 11 min.", "Gaussian-process model of a hybrid's correction to the bands, 5 runs: 1 to 2 s each on 4 vCPUs (AMD EPYC), summing to 9 s.", "HSE06+SOC single point with band energies, 9 runs (12 atoms, 20 k-points, bands at 6 k-points, light settings): 59 to 79 s each on 32 vCPUs (AMD EPYC), summing to 9.9 min.", "BoltzTraP2, band interpolation and Boltzmann transport (12 atoms, 13 bands, 676 irreducible k-points): 15 s on 4 vCPUs (AMD EPYC).", "BoltzTraP2, band interpolation and search for valleys (12 atoms, 13 bands, 676 irreducible k-points): 12 s on 4 vCPUs (AMD EPYC).", "Together these used 8.3 vCPU-hours."]}}